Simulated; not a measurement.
{"formula": "YVO4", "space_group": "I4_1/a", "property": "Seebeck coefficient against doping and temperature", "of": {"carriers": "holes"}, "method": {"name": "Boltzmann equation at a constant relaxation time, on r²SCAN's bands with spin–orbit coupling", "program": "The DFT code and BoltzTraP2 26.3.1"}, "notes": ["BoltzTraP2 interpolated the bands from 135 k-points that symmetry leaves distinct, and misses further points near the edges by about 1 meV.", "Each mass is that of one parabolic band with as many holes and the same conductivity or Seebeck coefficient.", "The values without an axis are for grains of all orientations side by side.", "While one sign of carrier conducts, the coefficient depends on how the relaxation time changes with energy, and not on its length. The second set of values has scattering in proportion to the density of states, which in doped crystals missed measurements by more, nearly always falling short, and sometimes had the wrong sign.", "Doping only moves the Fermi level in the static crystal's bands, which is crude at 10²¹ per cm³. Phonon drag and polarons are left out, and whether the crystal can be so doped or so heated isn't calculated.", "The remaining notes are on the crystal's structure and ground state.", "A real form can lie above another if it is made at high pressure or temperature. DFT can also misrank two forms, as r²SCAN puts rutile above anatase, and hcp Co above bcc.", "In our tests on thirteen oxides of pentavalent V, the gap in r²SCAN was from 13% narrower than the measured one to 30% wider, and more often wider."], "caution": "Some of these results are doubtful; see the notes after them.", "structure": {"origin_choice": 2, "cell": {"a": 5.028, "c": 11.203}, "sites": [["Y", "4a", 0, 0.25, 0.125], ["V", "4b", 0, 0.25, 0.625], ["O", "16f", 0.1446, 0.0034, 0.2946]], "relaxed_in": "r²SCAN", "starting_structure": "a calculated one from the Materials Project"}, "values": {"net_doping_per_cm3": [1e+18, 1e+19, 1e+20, 1e+21], "seebeck_coefficient_microvolt_per_K": {"300 K": [723, 525, 329, 153], "600 K": [814, 616, 418, 226], "900 K": [856, 658, 460, 263]}, "seebeck_coefficient_with_scattering_by_density_of_states_microvolt_per_K": {"300 K": [656, 458, 264, 94], "600 K": [754, 556, 358, 171], "900 K": [808, 610, 412, 219]}, "seebeck_coefficient_by_axis_microvolt_per_K": {"a": {"300 K": [723, 525, 329, 155], "600 K": [816, 617, 419, 227], "900 K": [855, 656, 458, 261]}, "c": {"300 K": [719, 521, 324, 136], "600 K": [804, 606, 408, 216], "900 K": [871, 673, 475, 283]}}, "conductivity_over_relaxation_time_1e18_per_ohm_m_s": {"300 K": [0.0091, 0.091, 0.9, 8.5], "600 K": [0.0075, 0.075, 0.75, 7.1], "900 K": [0.0062, 0.062, 0.62, 5.9]}, "conductivity_over_relaxation_time_by_axis_1e18_per_ohm_m_s": {"a": {"300 K": [0.012, 0.12, 1.2, 11], "600 K": [0.01, 0.1, 1.0, 9.7], "900 K": [0.0084, 0.084, 0.84, 8.1]}, "c": {"300 K": [0.0029, 0.029, 0.29, 2.7], "600 K": [0.0022, 0.022, 0.22, 2.0], "900 K": [0.0018, 0.018, 0.18, 1.7]}}, "fermi_level_below_the_valence_band_top_eV": {"300 K": [-0.15, -0.09, -0.03, 0.05], "600 K": [-0.37, -0.25, -0.13, 0.0], "900 K": [-0.6, -0.43, -0.25, -0.06]}, "conductivity_mass_in_electron_masses": {"300 K": [3.1, 3.1, 3.1, 3.3], "600 K": [3.8, 3.8, 3.8, 3.9], "900 K": [4.6, 4.6, 4.6, 4.7]}, "seebeck_mass_in_electron_masses": {"300 K": [5.9, 5.9, 5.9, 6.3], "600 K": [6.0, 6.0, 6.0, 6.0], "900 K": [5.5, 5.5, 5.5, 5.4]}, "highest_power_factor_over_relaxation_time_1e10_W_per_m_K2_s": {"300 K": 20, "600 K": 36, "900 K": 41}, "doping_at_that_power_factor_per_cm3": {"300 K": 1e+21, "600 K": 1e+21, "900 K": 1e+21}, "seebeck_coefficient_at_that_power_factor_microvolt_per_K": {"300 K": 153, "600 K": 226, "900 K": 263}, "gap_of_these_bands_eV": 3.17}, "ground_state": {"method": "r²SCAN", "program": "dft", "energy_above_hull_meV_per_atom": 24, "magnetic_order": "none"}, "notes_on_the_results": {"notes": ["The bands have a gap of 3.17 eV, against a gap of 3.18 eV without spin–orbit coupling.", "Within 0.3 eV of their top, the valence bands have maxima at Γ (one valley, shared by 2 bands) and at a point near k = (0.55, 0.23, 0.01) (4 valleys, 0.25 eV lower). Here k is in the reciprocal axes of the conventional cell. Valleys with a barrier of under 15 meV between them count as one.", "The highest power factor is sought among the dopings of 10¹⁷ to 10²¹ per cm³ that give the coefficient the carriers' own sign, and leave the Fermi level within 0.5 eV of the gap. At 300, 600 and 900 K it is still rising at one of those limits.", "The remaining notes are on the crystal's structure and ground state.", "The crystal lies 24 meV per atom above another structure of this formula, a measured one (COD 9009764) in space group I4_1/amd."], "on_the_method": {"known_error": "In our only tests with gaps over 1 eV in r²SCAN, on three oxides and TiCoSb, whose gaps reach 2.2 eV, it fell short of all 14 measured coefficients, typically by a third."}}, "run_times": {"this_property": ["r²SCAN+SOC single point with band energies (12 atoms, 75 k-points, bands at 44 k-points): 27 s on 4 vCPUs (Intel Xeon Platinum 8375C).", "r²SCAN+SOC single point with band energies (12 atoms, 75 k-points, bands at 115 k-points): 11 s on 16 vCPUs (AMD EPYC).", "BoltzTraP2, band interpolation and Boltzmann transport (12 atoms, 10 bands, 135 irreducible k-points): 6 s on 4 vCPUs (AMD EPYC).", "BoltzTraP2, band interpolation and search for valleys (12 atoms, 10 bands, 135 irreducible k-points): 3 s on 4 vCPUs (Intel Xeon).", "Together these used 5.3 vCPU-minutes."]}}